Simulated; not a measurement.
{"formula": "Ba8In", "space_group": "I4/mmm", "property": "magnetic ground state among collinear orders", "method": {"name": "r²SCAN", "program": "dft", "known_error": "On metals with no moment on V to Ni or in an f shell in our tests, it told rightly whether a magnet has a net moment or is an antiferromagnet in 4 of 7, gave moments to 7 of 18 that have no magnetic order, and made weak magnets' moments several times too large. Its competing phases and elements may have used any of our builds. Put on one zero, their energies agreed within 0.13 meV per atom in nine of ten, but about one magnetic run in fifty ended in another state."}, "notes": ["The moments are spins alone, and a site's is that within a sphere whose radius is about 0.4 of its atom's shortest bond.", "A label such as Ba2 counts that element's sites, in the structure's order."], "caution": "Some of these results are doubtful; see the notes after them.", "structure": {"cell": {"a": 14.93, "c": 4.768}, "sites": [["Ba", "8h", 0.3604, 0.3604, 0], ["Ba", "8i", 0.3351, 0, 0], ["In", "2a", 0, 0, 0]], "relaxed_in": "r²SCAN", "starting_structure": "a calculated one from the Alexandria database"}, "values": {"magnetic_order": "antiferromagnetic", "kind_of_order_is_decided_in_this_method": true, "net_moment_μB_per_formula_unit": 0.0, "site_moments_μB": {"Ba2": [0.12, -0.12]}}, "ground_state": {"method": "r²SCAN", "program": "dft", "energy_above_hull_meV_per_atom": 48}, "notes_on_the_results": {"notes": ["By their coarse meshes of k-points, the list's energies can be several meV off.", "Spins are opposed in all of the Ba2–Ba2 pairs at 4.22 Å and in none at 4.77 Å. Only some starts reach its moments, and DFT often gives such a metal moments that the real one lacks, so this one's may not be real.", "This is the lowest state found from seven collinear starts. The list's distances and energies, per magnetic atom, are from rougher runs with fewer k-points, on the structure relaxed from parallel spins. With the two compared states relaxed and with the full k-points, this state lies 37 meV per magnetic atom below parallel spins. The list leaves out further states, from −24 up. The atoms that count as magnetic here are half of the Ba."]}}